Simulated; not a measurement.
{"formula": "CsTl2ClF2", "space_group": "P2_1/m", "property": "band gap", "method": {"name": "HSE06, without phonons or spin–orbit coupling, but for the values that name the coupling", "program": "dft"}, "notes": ["HSE06's band edges were sought on its k-mesh, at points where the ground state's bands lie at or near their edges, and where its own levels pointed to a narrower gap. So a place that symmetry doesn't fix is usually taken from those bands, and is only rough.", "The change that spin–orbit coupling makes to the gap is from HSE06 made self-consistent with it.", "In our tests on five halides of Tl or Pb, HSE06's gap with the coupling was 0.4 to 1.0 eV narrower than the measured one.", "Coordinates of k are in the reciprocal axes of the conventional cell."], "structure": {"cell": {"a": 7.27, "b": 6.206, "c": 7.765, "beta": 106.57}, "sites": [["Cs", "2e", 0.2065, 0.25, 0.4565], ["Tl", "2e", 0.0815, 0.25, 0.9542], ["Tl", "2e", 0.6009, 0.25, 0.1336], ["Cl", "2e", 0.6683, 0.25, 0.7606], ["F", "4f", 0.1405, 0.5074, 0.7469]], "relaxed_in": "r²SCAN+rVV10", "starting_structure": "a calculated one from the Alexandria database"}, "values": {"band_gap_eV": 4.05, "gap_type": "indirect", "valence_top_at": "zone-boundary point k = (0.5, 0, 0)", "conduction_bottom_at": "near k = (0, 0.2, 0.5)", "least_direct_gap_eV": 4.42, "least_direct_gap_at": "near k = (0, 0.2, 0.5)", "band_gap_with_spin_orbit_eV": 3.9, "least_direct_gap_with_spin_orbit_eV": 4.18}, "ground_state": {"method": "r²SCAN+rVV10", "program": "dft", "energy_above_hull_meV_per_atom": 50, "band_gap_eV": 3.61, "band_gap_with_spin_orbit_eV": 3.45, "magnetic_order": "none"}, "notes_on_the_results": {"on_the_method": {"known_error": "In our tests on ten ionic halides to which it gave 4 to 6 eV, HSE06 was 1.1 to 2.6 eV narrower than the measured band gap."}}, "run_times": {"this_property": ["HSE06 single point with band energies, 2 runs (12 atoms): 20 s (18 k-points, bands at 3 k-points) and 23 s (3×3×3 k-mesh, bands at 8 k-points) on 16 vCPUs (Intel Xeon).", "HSE06+SOC single point with band energies (12 atoms, 18 k-points, bands at 3 k-points): 2.8 min on 16 vCPUs (Intel Xeon).", "Together these used 56 vCPU-minutes."]}}